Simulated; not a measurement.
{"formula": "GeSe2", "space_group": "I-42d", "property": "a dopant's or impurity's charge states, levels and formation energy", "of": {"defect": "H on Se's site"}, "series": ["Guests on Se's site in GeSe2 (I-42d)", "H on Se's site in different crystals"], "results": {"r²SCAN+rVV10": {"method": {"name": "r²SCAN+rVV10 supercell at one k-point, searched from several starting structures in PBEsol, corrected for its size, and set against HSE06's band edges, with the energies of the states that are stable or nearly so from a larger supercell of 96 atoms", "program": "VASP 6.6.1 for the supercells and the alignment of the band edges, and our DFT code for the host's permittivities, gap in HSE06 and competing phases, with our own scripts for the search, the relaxations and the size correction", "known_error": "As it's run here, 16 levels of single donors were 0.12 eV from measured ones on average, or 39% of their mean depth. It gave no value for 4 more, which may be the harder ones. The tests of the method as it's run here weren't blind: the calculation, and our rules for which values count, were refined after results on those cases had been seen, though nothing was fitted to them. With earlier builds and no larger supercell, a blind test missed our pass mark on 20 donors, whose depths were 0.15 eV from measured ones on average (75% of the mean depth). Formation energies were checked only for 8 interstitial 3d metals in Si, and were 0.43 eV (16%) from measured ones on average, and mostly too low.", "formation_energies": "They are VASP's, all raised by 0.01 eV, which is our DFT code's difference from it on single points at a charge of −1, each with its own elements. That is because VASP's PAW files here are lighter."}, "values": {"host_band_gap_in_HSE06_eV": 2.38, "stable_charges": [1, 0, -1], "transition_levels": [{"charges": "+1/0", "above_valence_band_eV": 0.74, "below_conduction_band_eV": 1.63}, {"charges": "0/-1", "above_valence_band_eV": 0.99, "below_conduction_band_eV": 1.38}], "formation_energy_with_fermi_level_at_valence_band_top_eV": {"+1": 1.14, "0": 1.89, "-1": 2.88}, "formation_energy_with_fermi_level_in_mid_gap_eV": 1.69, "growth_for_these_energies": {"favours_the_defect": "most", "chemical_potentials_from_elements_at_0_K_eV": {"H": -0.71, "Se": -0.42}, "in_equilibrium_with": ["H₂ gas at 1000 K and 1 bar", "solid GeSe from Alexandria"]}, "unpaired_electrons": {"+1": 0, "0": 1, "-1": 0}}, "bader_charges": {"method": "Bader's partition of r²SCAN+rVV10's density in our DFT code, on VASP's structures and spins, in units of e. They are usually much smaller than formal charges.", "by_the_cell's_charge": {"+1": {"guest": -0.26, "atom_that_it_replaces": -0.5, "nearest_neighbours": [{"element": "Ge", "count": 1, "mean_charge": 1.11, "in_the_perfect_crystal": 1.01}]}, "0": {"guest": -0.21, "atom_that_it_replaces": -0.5, "nearest_neighbours": [{"element": "Ge", "count": 2, "mean_charge": 0.88, "in_the_perfect_crystal": 1.01}]}, "−1": {"guest": -0.25, "atom_that_it_replaces": -0.5, "nearest_neighbours": [{"element": "Ge", "count": 1, "mean_charge": 1.05, "in_the_perfect_crystal": 1.01}]}}}, "second_code": {"method": "Our DFT code repeated the stable states in r²SCAN+rVV10 as single points on VASP's structures and spins, with its own PAW files and its own energies of the elements. It then searched each for a lower electronic state, with the spin free and the atoms held. The structures, the band edges, any change in a larger supercell and any hydrogen-like estimate are taken from the first calculation, so those aren't checked.", "levels_above_valence_band": {"(+1/0)": {"VASP_eV": 0.74, "dft_eV": 0.76, "difference_as_percent_of_the_gap": 0.6}, "(0/−1)": {"VASP_eV": 0.99, "dft_eV": 0.98, "difference_as_percent_of_the_gap": -0.5}}, "formation_energy_from_the_elements_in_mid_gap": {"VASP_eV": 1.4, "dft_eV": 1.4, "difference_as_percent": 0.4}, "search_by_charge": {"+1": "It found no state more than 0.05 eV lower.", "0": "It found no state more than 0.05 eV lower.", "−1": "It found no state more than 0.05 eV lower."}}, "g0w0": {"method": "Our DFT code ran G₀W₀ from r²SCAN, without spin–orbit coupling, on the host's own cell, with a k-mesh of 4×4×4, and on the defect's closed shells, with the supercell's 48 sites and one k-point. A closed shell's quasiparticle gives the level with the atoms held, and our own code corrects that for the cell's size, taking its charge as a point. VASP's energy of the relaxation that follows is added where an electron leaves, and subtracted where one arrives. A level that takes several electrons at once is the mean of its steps. These levels weren't converged in the cell's size or checked against measurements, and a d or f level can depend strongly on the functional from which G₀W₀ starts.", "host's_gap_eV": 2.7, "levels": {"(+1/0)": {"r²SCAN+rVV10's_level_as_percent_of_HSE06's_gap": 31, "G₀W₀'s_level_above_its_valence_band_eV": 0.96, "as_percent_of_its_gap": 36, "steps": [{"from_charge": 1, "to_charge": 0, "G₀W₀'s_level_with_the_atoms_held_eV": 1.72, "r²SCAN+rVV10's_relaxation_energy_eV": 0.61, "change_in_a_larger_supercell_eV": -0.14}]}, "(0/−1)": {"r²SCAN+rVV10's_level_as_percent_of_HSE06's_gap": 42, "G₀W₀'s_level_above_its_valence_band_eV": 1.1, "as_percent_of_its_gap": 41, "steps": [{"from_charge": -1, "to_charge": 0, "G₀W₀'s_level_with_the_atoms_held_eV": 0.83, "r²SCAN+rVV10's_relaxation_energy_eV": 0.2, "change_in_a_larger_supercell_eV": 0.07}]}}}}, "HSE06": {"method": {"name": "HSE06 supercell at one k-point, with the atoms relaxed from where r²SCAN+rVV10 left them after a search in PBEsol, and corrected for its size, with r²SCAN+rVV10's changes of energy in a larger supercell of 96 atoms", "program": "Our DFT code, after the semilocal runs in VASP 6.6.1, with our own scripts for the search, the relaxations and the size correction", "known_error": "As it's run here, 19 levels of single donors were 0.10 eV from measured ones on average, or 32% of their mean depth. It gave no value for 1 more, which may be the harder ones. The tests of the method as it's run here weren't blind: the calculation, and our rules for which values count, were refined after results on those cases had been seen, though nothing was fitted to them. With an earlier build of VASP, no larger supercell and the atoms held, a blind test missed our pass mark on 20 donors, whose depths were 0.13 eV from measured ones on average (59% of the mean depth)."}, "values": {"host_band_gap_eV": 2.44, "stable_charges": [1, 0, -1], "transition_levels": [{"charges": "+1/0", "above_valence_band_eV": 0.95, "below_conduction_band_eV": 1.5}, {"charges": "0/-1", "above_valence_band_eV": 0.99, "below_conduction_band_eV": 1.46}]}}, "DD-RSH-CAM": {"method": {"name": "DD-RSH-CAM supercell at one k-point, with the atoms relaxed from where r²SCAN+rVV10 left them after a search in PBEsol, and corrected for its size, with r²SCAN+rVV10's changes of energy in a larger supercell of 96 atoms", "program": "Our DFT code, after the semilocal runs in VASP 6.6.1, with our own scripts for the search, the relaxations and the size correction", "known_error": "As it's run here, 20 levels of single donors were 0.15 eV from measured ones on average, or 50% of their mean depth, and mostly too deep. The tests of the method as it's run here weren't blind: the calculation, and our rules for which values count, were refined after results on those cases had been seen, though nothing was fitted to them. With an earlier build of VASP, no larger supercell and the atoms held, a blind test missed our pass mark on 17 donors, whose depths were 0.19 eV from measured ones on average (79% of the mean depth)."}, "values": {"host_band_gap_eV": 2.85, "stable_charges": [1, 0, -1], "transition_levels": [{"charges": "+1/0", "above_valence_band_eV": 1.18, "below_conduction_band_eV": 1.67}, {"charges": "0/-1", "above_valence_band_eV": 1.21, "below_conduction_band_eV": 1.64}]}}}, "formation_energy_from_the_elements_in_mid_gap": {"about": "The guest comes from its element at 0 K, and any atom that it replaces returns to its own, so no compound limits their chemical potentials. The Fermi level is in the middle of HSE06's gap, and each method has its own lowest charge there. The elements have r²SCAN's structures and magnetic orders in each method, but for weak moments and moves worth under 0.05 eV, and any change that r²SCAN found in a larger supercell is added in each. Unless it's noted otherwise, the r²SCAN and rev-vdW-DF2 values are VASP's, shifted by our DFT code's difference from it on single points in r²SCAN. The HSE06 value comes from the same code and supercells as its levels, with no dispersion forces. The rev-vdW-DF2 value comes from single points in VASP on r²SCAN's structures and spins, at each charge within 0.5 eV of the lowest in r²SCAN. HSE06's and rev-vdW-DF2's formation energies haven't been checked against measurements.", "r²SCAN+rVV10": {"program": "VASP, shifted towards our DFT code", "charge": -1, "energy_eV": 1.4}, "HSE06": {"program": "our DFT code", "charge": -1, "energy_eV": 1.35, "by_charge_with_fermi_level_at_valence_band_top_eV": {"+1": 0.64, "0": 1.58, "−1": 2.57}}, "rev-vdW-DF2": {"program": "VASP, shifted towards our DFT code", "charge": -1, "energy_eV": 1.21}, "agreement": {"on_the_sign": "they agree", "spread_eV": 0.19, "spread_as_percent_of_the_mean_size": 14}}, "explaining_quantities": {"about": "These are for the first supercell, and the charges that came out stable, except those whose energy is only an estimate. Each functional relaxes from the last one's structure, and stops once it's predicted to gain under 8 meV more (16 in r²SCAN, after its first step), so distances may be a few hundredths of an Å off its own minimum, or still the last one's. One k-point can split bonds that should be equal, by as much as 6% for a soft centre in a narrow gap, and so a splitting of that size doesn't show a real distortion. A guest's move off its site may be false too. Orbitals are Kohn–Sham ones at the supercell's one k-point, which misses the band edges, and count from that functional's own valence-band top with no correction for the cell's charge, so they aren't transition levels. The nearest atoms needn't all be bonded.", "host_band_edges_on_r²SCAN+rVV10's_structure_with_the_mean_potentials_aligned": {"r²SCAN+rVV10": {"valence_band_top_eV": 0.0, "conduction_band_bottom_eV": 1.8}, "HSE06": {"valence_band_top_eV": -0.28, "conduction_band_bottom_eV": 2.09}}, "host_static_permittivity_in_r²SCAN_principal_values": [9.4, 9.4, 10.5], "r²SCAN+rVV10": {"moments_and_shares": "within VASP's atomic spheres", "nearest_atoms_of_the_replaced_atom_Å": {"Ge": [2.37, 2.37]}, "by_charge": {"+1": {"nearest_atoms_Å": {"Ge": [1.54], "Se": [3.14]}, "guest_off_its_site_Å": 0.79, "largest_move_of_a_host_atom_Å": 1.29, "the_cell's_moment_μB": 0, "highest_filled_orbital": {"eV": -0.15, "percent_on_the_guest": 0}, "lowest_empty_orbital": {"eV": 1.22, "percent_on_the_guest": 0}}, "0": {"nearest_atoms_Å": {"Ge": [1.8, 1.84]}, "guest_off_its_site_Å": 0.95, "largest_move_of_a_host_atom_Å": 0.14, "the_cell's_moment_μB": 1, "moment_on_the_guest_μB": -0.01, "highest_filled_orbital": {"eV": 0.45, "percent_on_the_guest": 1}, "lowest_empty_orbital": {"eV": 0.87, "percent_on_the_guest": 1}}, "-1": {"nearest_atoms_Å": {"Ge": [1.55, 2.44]}, "guest_off_its_site_Å": 0.89, "largest_move_of_a_host_atom_Å": 0.42, "the_cell's_moment_μB": 0, "highest_filled_orbital": {"eV": 0.47, "percent_on_the_guest": 1}, "lowest_empty_orbital": {"eV": 2.09, "percent_on_the_guest": 0}}}}, "HSE06": {"moments_and_shares": "Hirshfeld's and Voronoi's, in our DFT code", "nearest_atoms_of_the_replaced_atom_Å": {"Ge": [2.36, 2.36]}, "by_charge": {"+1": {"nearest_atoms_Å": {"Ge": [1.53], "Se": [3.11]}, "guest_off_its_site_Å": 0.81, "largest_move_of_a_host_atom_Å": 1.31, "the_cell's_moment_μB": 0, "highest_filled_orbital": {"eV": -0.18, "percent_on_the_guest": 1}, "lowest_empty_orbital": {"eV": 1.83, "percent_on_the_guest": 0}}, "0": {"nearest_atoms_Å": {"Ge": [1.79, 1.86]}, "guest_off_its_site_Å": 0.94, "largest_move_of_a_host_atom_Å": 0.14, "the_cell's_moment_μB": 1, "moment_on_the_guest_μB": 0.02, "highest_filled_orbital": {"eV": 0.56, "percent_on_the_guest": 10}, "lowest_empty_orbital": {"eV": 1.37, "percent_on_the_guest": 10}}, "-1": {"nearest_atoms_Å": {"Ge": [1.53, 2.52]}, "guest_off_its_site_Å": 0.93, "largest_move_of_a_host_atom_Å": 0.43, "the_cell's_moment_μB": 0, "highest_filled_orbital": {"eV": 0.51, "percent_on_the_guest": 5}, "lowest_empty_orbital": {"eV": 2.76, "percent_on_the_guest": 1}}}}, "DD-RSH-CAM": {"moments_and_shares": "Hirshfeld's and Voronoi's, in our DFT code", "nearest_atoms_of_the_replaced_atom_Å": {"Ge": [2.36, 2.36]}, "by_charge": {"+1": {"nearest_atoms_Å": {"Ge": [1.53], "Se": [3.11]}, "guest_off_its_site_Å": 0.81, "largest_move_of_a_host_atom_Å": 1.31, "the_cell's_moment_μB": 0, "highest_filled_orbital": {"eV": -0.17, "percent_on_the_guest": 1}, "lowest_empty_orbital": {"eV": 2.23, "percent_on_the_guest": 0}}, "0": {"nearest_atoms_Å": {"Ge": [1.8, 1.85]}, "guest_off_its_site_Å": 0.94, "largest_move_of_a_host_atom_Å": 0.14, "the_cell's_moment_μB": 1, "moment_on_the_guest_μB": 0.02, "highest_filled_orbital": {"eV": 0.6, "percent_on_the_guest": 10}, "lowest_empty_orbital": {"eV": 1.76, "percent_on_the_guest": 11}}, "-1": {"nearest_atoms_Å": {"Ge": [1.54, 2.52]}, "guest_off_its_site_Å": 0.93, "largest_move_of_a_host_atom_Å": 0.42, "the_cell's_moment_μB": 0, "highest_filled_orbital": {"eV": 0.58, "percent_on_the_guest": 5}, "lowest_empty_orbital": {"eV": 3.19, "percent_on_the_guest": 1}}}}}, "structure": {"host": {"relaxed_in": "r²SCAN+rVV10", "relaxed_by": "our DFT code", "cell": {"a": 5.793, "c": 9.642}, "sites": [["Ge", "4a", 0, 0, 0], ["Se", "8d", 0.2477, 0.25, 0.125]], "starting_structure": "a calculated one from the Materials Project"}, "defect_in_r²SCAN+rVV10": {"supercell_vectors_Å": [[-11.586, 0.0, 0.0], [0.0, -11.586, 0.0], [-5.793, -5.793, 9.642]], "the_16_nearest_atoms_from_the_guest_by_charge_Å": {"+1": [["Ge", -0.86, 0.95, 0.86], ["Se", -2.35, -0.47, 2.02], ["Se", 0.54, 2.42, 2.12], ["Se", -2.36, 2.31, -0.37], ["Se", 0.45, 2.34, -2.86], ["Se", -2.37, -0.55, -2.85], ["Se", 0.34, -3.36, 1.78], ["Ge", 1.93, 0.91, 3.3], ["Se", 3.36, -0.49, 2.05], ["Ge", -1.51, -2.73, -2.53], ["Se", 3.35, 2.39, -0.38], ["Ge", -0.99, 3.76, -1.64], ["Se", 0.72, -3.32, -2.53], ["Se", 3.28, -0.42, -2.77], ["Se", -2.6, -3.51, -0.6], ["Se", 0.46, -0.49, 4.48]], "0": [["Ge", -0.48, -1.32, -1.13], ["Ge", -0.48, 1.36, 1.14], ["Se", -1.94, 0.04, -2.45], ["Se", -1.96, 0.01, 2.45], ["Se", -1.96, -2.86, -0.05], ["Se", -1.95, 2.9, 0.06], ["Se", 1.01, -2.78, -2.31], ["Se", 0.99, 2.82, 2.34], ["Se", 0.9, -2.85, 2.38], ["Se", 0.91, 2.9, -2.36], ["Ge", -0.53, -4.3, 1.18], ["Se", 3.83, 0.05, -2.34], ["Se", 3.84, 0.0, 2.41], ["Ge", -0.53, 4.35, -1.17], ["Ge", 2.43, -1.4, -3.59], ["Ge", 2.42, 1.45, 3.62]], "-1": [["Ge", -0.82, -0.97, -0.89], ["Ge", -0.51, 1.98, 1.34], ["Se", -2.27, 0.56, -2.01], ["Se", 0.59, -2.39, -2.18], ["Se", -2.32, -2.36, 0.3], ["Se", -2.22, 0.67, 2.62], ["Se", 0.52, -2.31, 2.76], ["Se", 3.36, 0.55, -1.99], ["Ge", 2.03, -0.91, -3.31], ["Se", 0.55, 3.48, -2.05], ["Ge", -0.87, -3.78, 1.52], ["Se", 3.5, -2.32, 0.36], ["Se", -2.22, 3.56, 0.48], ["Se", 3.36, 0.66, 2.7], ["Se", 0.6, 0.58, -4.49], ["Se", 0.55, 3.6, 2.89]]}}}, "notes": {"on all the methods": ["Charges from +1 to −1 were calculated, in a supercell of 48 atoms whose images lie 11.6 Å apart. There, at one mean-value k-point, away from Γ, VASP relaxed 51 defect structures with PBEsol, and then, with r²SCAN+rVV10, the best at each charge that the defect held. A relaxation stops, often at its first step in the second functional, once it is predicted to gain under 4 meV more in the first or 8 meV in the second (16 after its first step), and that gain is counted. One that runs out of steps may have up to 50 meV left. The size correction (after Kumagai and Oba) uses a static permittivity of 9.4 to 10.5 by axis. Of the structures in PBEsol, 36 began from random distortions, at charges of +1, 0 and −1. Where PBEsol left other forms near the best there, the lowest few were relaxed in r²SCAN+rVV10 too. Last, three in PBEsol began from the best structure of a nearby charge. That stage, with its finds carried to nearby charges, lowered the first supercell's own state by 0.20 eV at +1. Since the first supercell's size can decide between close structures, four more of them, at charges of +1 and 0, were relaxed in r²SCAN+rVV10 in a larger one too. No clearly lower state came of that.", "Only the nearest neighbours are listed, so longer bonds may be left out.", "Every value leaves out spin–orbit coupling, which in r²SCAN+rVV10 narrows the host's gap by 0.06 eV (4%).", "The host was relaxed with its symmetry kept. On a coarser k-mesh that both codes took, VASP's gap with the supercell's PAW files differs from our DFT code's in HSE06 by +0.000 eV (+0.0%), and in DD-RSH-CAM by −0.019 eV (−0.7%).", "DD-RSH-CAM's share of exact exchange comes from the electronic permittivity in r²SCAN, and wasn't made self-consistent. Fitted to the screening in the random-phase approximation on r²SCAN's bands, its inverse range is 1.19 Å⁻¹.", "The search can still miss a lower structure. In 91 settled defects of a random sample, twelve further random starting structures at each charge that they held lowered the least energy at some Fermi level by over 0.1 eV in 11, in r²SCAN's first supercell. The median of those falls was 0.4 eV (17% of the gap), and the largest 1.9 eV. Counting unstable charges too, 27 of 424 states fell by over 0.1 eV. This record's values include no such further random structures.", "At a charge of +1, the stage with random starts replaced the search's earlier state, for a gain of under 0.5 eV. That earlier state may not have gone on to any larger supercell or hybrid, where it could be the lower. ", "To scale any error here, 0.1 eV is 4.2% of this crystal's gap in HSE06. The tests and other runs of ours that the methods' notes cite mostly used earlier builds of the programs."], "on r²SCAN+rVV10": ["Aligned by the mean electrostatic potential, HSE06's valence-band top lies 0.28 eV below r²SCAN+rVV10's, and its conduction-band bottom 0.29 eV above r²SCAN+rVV10's, whose gap is 1.80 eV with the supercell's settings. Unless it is said below, a deep level stays put while those edges move, so its depth changes by that edge's shift.", "With r²SCAN+rVV10, VASP also relaxed the states that are stable or nearly so in a larger supercell, of 96 atoms whose images lie 15.1 Å apart, and corrected them likewise. That changed their energies by +0.05 eV at +1, −0.10 eV at 0 and −0.03 eV at −1. The results include those changes, while the structures and the relaxation that follows a capture are the first cell's. Any other charge takes the change of the nearest one that was repeated. Counting from the valence-band top, the first cell alone gave (+1/0) at 0.89 eV; (0/−1) at 0.93 eV. A still larger cell might move (+1/0) by up to as much again, either way.", "At a charge of +1, it has 1 Ge at 1.54 Å, where Se had 2 Ge at 2.37 Å (of which 1 Ge is now 4.02 Å away), and lies 0.8 Å off the site, and one Ge atom has moved 1.3 Å away from the defect's site. At a charge of 0, with one unpaired electron and 58% of the atoms' spin on two Ge and two Se, it has 2 Ge at 1.80 to 1.84 Å, where Se had 2 Ge at 2.37 Å, and lies 0.9 Å off the site. At a charge of −1, it has 2 Ge at 1.55 to 2.44 Å, where Se had 2 Ge at 2.37 Å, and lies 0.9 Å off the site.", "The atoms then move, by 7.3 amu^½ Å in mass-weighted distance, and give 0.50 eV to phonons, so the emission peaks at 0.87 eV. Of that relaxation, 0.05 eV is the correction for the cell's size, mostly for the ions' polarisation beyond it. The motion and its forces are only those within the cell. By the forces that set off that motion, the phonons' mean energy is 20 meV, and so the Huang–Rhys factor is 26. That makes the band 0.24 eV wide at half its height in the cold, and 0.39 eV at 300 K. The two states' parabolas cross 0.38 eV up, which is the classical barrier to capture without light. Any error in HSE06's gap passes into these energies. Stiff modes rule the phonons' mean energy, so the Huang–Rhys factor is a lower bound. In our tests of an earlier version of this method in GaN, emission peaks were 0.15 to 0.9 eV too low, or 4 to 26% of its gap.", "H₂ is taken as no richer than at 1000 K and 1 bar, and all else is at 0 K.", "The chemical potentials rest on energies at 0 K in r²SCAN+rVV10, by our DFT code, of the elements, the host and any competing phases, each relaxed within its symmetry and searched for lower magnetic states in small cells. Those phases were picked from lists of known and predicted crystals by earlier calculations and learned potentials' estimates, so one may have been missed. Unmeasured cells that seem to be only the host with a little of the guest weren't counted."], "on HSE06": ["Our DFT code then relaxed the perfect cell and three of the defect's structures in HSE06, on the same lattice but without dispersion forces. The perfect cell's atoms moved by up to 0.02 Å, which gained 0.05 eV, and the defect's structures were given the same moves beforehand. The valence-band top and the gap of 2.44 eV are HSE06's by our DFT code for the crystal's own cell, whose atoms were relaxed likewise, but on a k-mesh and with its symmetry kept. That widened the gap by 0.07 eV.", "At each structure's end our DFT code searched for a lower electronic state, with the net spin free. The atoms were held in that search, so it can miss a state that is lower only once they have moved. For the states that count it found none more than 0.03 eV lower.", "With r²SCAN+rVV10, VASP also relaxed the states that are stable or nearly so in a larger supercell, of 96 atoms whose images lie 15.1 Å apart, and corrected them likewise. That changed their energies by +0.05 eV at +1, −0.10 eV at 0 and −0.03 eV at −1. HSE06 wasn't run in that cell, and its energies at those charges are given the same changes. A still larger cell might move a level by up to as much again, either way. Any other charge takes the change of the nearest one that was repeated.", "Counting from the valence-band top, the study from r²SCAN+rVV10's energies, in HSE06's gap of 2.38 eV on r²SCAN's structure, has (+1/0) at 0.74 eV; (0/−1) at 1.00 eV.", "At a charge of +1, it has 1 Ge at 1.53 Å, where Se had 2 Ge at 2.36 Å (of which 1 Ge is now 4.04 Å away), and lies 0.8 Å off the site, and one Ge atom has moved 1.3 Å away from the defect's site. At a charge of 0, with one unpaired electron and 57% of the atoms' spin on two Ge and two Se, it has 2 Ge at 1.79 to 1.86 Å, where Se had 2 Ge at 2.36 Å, and lies 0.9 Å off the site. At a charge of −1, it has 2 Ge at 1.53 to 2.52 Å, where Se had 2 Ge at 2.36 Å, and lies 0.9 Å off the site.", "The defect's own relaxation in HSE06 gained 0.02 eV at +1, 0.02 eV at 0 and 0.02 eV at −1.", "The atoms then move, by 7.7 amu^½ Å in mass-weighted distance, and give 0.58 eV to phonons, so the emission peaks at 0.88 eV. Of that relaxation, 0.05 eV is the correction for the cell's size, mostly for the ions' polarisation beyond it. The motion and its forces are only those within the cell. By the forces that set off that motion, the phonons' mean energy is 20 meV, and so the Huang–Rhys factor is 29. That makes the band 0.25 eV wide at half its height in the cold, and 0.42 eV at 300 K. The two states' parabolas cross 0.33 eV up, which is the classical barrier to capture without light. Any error in HSE06's gap passes into these energies. Stiff modes rule the phonons' mean energy, so the Huang–Rhys factor is a lower bound. This hybrid's light, as it's calculated here, wasn't checked against measurement.", "The charge 0 is stable by only 0.02 eV, which is within this method's error, so it may not be stable at all. HSE06 often makes so wide a gap too narrow, by a few tenths of an eV or, in the widest, by over 2 eV, so levels may lie further from one edge or both than is given, and one just inside the true gap may be missed."], "on DD-RSH-CAM": ["Our DFT code then relaxed the perfect cell and three of the defect's structures in DD-RSH-CAM, on the same lattice but without dispersion forces. The perfect cell's atoms moved by up to 0.02 Å, which gained 0.07 eV, and the defect's structures were given the same moves beforehand. The valence-band top and the gap of 2.85 eV are DD-RSH-CAM's by our DFT code for the crystal's own cell, whose atoms were relaxed likewise, but on a k-mesh and with its symmetry kept. That widened the gap by 0.09 eV. DD-RSH-CAM's share of exact exchange falls from 100% at short range to 14% at long range, which is the inverse of the crystal's electronic permittivity, and is half way between at 0.4 Å.", "At each structure's end our DFT code searched for a lower electronic state, with the net spin free. The atoms were held in that search, so it can miss a state that is lower only once they have moved. For the states that count it found none more than 0.03 eV lower.", "With r²SCAN+rVV10, VASP also relaxed the states that are stable or nearly so in a larger supercell, of 96 atoms whose images lie 15.1 Å apart, and corrected them likewise. That changed their energies by +0.05 eV at +1, −0.10 eV at 0 and −0.03 eV at −1. DD-RSH-CAM wasn't run in that cell, and its energies at those charges are given the same changes. A still larger cell might move a level by up to as much again, either way. Any other charge takes the change of the nearest one that was repeated.", "Counting from the valence-band top, the study from r²SCAN+rVV10's energies, in HSE06's gap of 2.4 eV, has (+1/0) at 0.74 eV; (0/−1) at 1.00 eV.", "At a charge of +1, it has 1 Ge at 1.53 Å, where Se had 2 Ge at 2.36 Å (of which 1 Ge is now 4.05 Å away), and lies 0.8 Å off the site, and one Ge atom has moved 1.3 Å away from the defect's site. At a charge of 0, with one unpaired electron and 58% of the atoms' spin on two Ge and two Se, it has 2 Ge at 1.80 to 1.85 Å, where Se had 2 Ge at 2.36 Å, and lies 0.9 Å off the site. At a charge of −1, it has 2 Ge at 1.54 to 2.52 Å, where Se had 2 Ge at 2.36 Å, and lies 0.9 Å off the site.", "The defect's own relaxation in DD-RSH-CAM gained 0.02 eV at +1, 0.01 eV at 0 and 0.02 eV at −1.", "Of that relaxation, 0.05 eV is the correction for the cell's size, mostly for the ions' polarisation beyond it. The motion and its forces are only those within the cell. By the forces that set off that motion, the phonons' mean energy is 20 meV, and so the Huang–Rhys factor is 30. That makes the band 0.26 eV wide at half its height in the cold, and 0.42 eV at 300 K. The two states' parabolas cross 0.45 eV up, which is the classical barrier to capture without light. Any error in DD-RSH-CAM's gap passes into these energies. Stiff modes rule the phonons' mean energy, so the Huang–Rhys factor is a lower bound. This hybrid's light, as it's calculated here, wasn't checked against measurement.", "The charge 0 is stable by only 0.02 eV, which is within this method's error, so it may not be stable at all."]}, "run_times": ["HSE06 single point, with a search for lower states, in our DFT code, 2 runs (48 atoms): 424 to 523 s each on 8 vCPUs (AMD EPYC, Intel Xeon).", "HSE06 relaxation, with a search for lower states, in our DFT code, 4 runs (48 atoms): 296 to 8,422 s each on 8 vCPUs (AMD EPYC, Intel Xeon).", "HSE06 band edges of the host in our DFT code, 2 runs (6 atoms): 25 to 43 s each on 16 vCPUs (AMD EPYC).", "HSE06 relaxation of the host's own cell in our DFT code (6 atoms): 11 s on 8 vCPUs (AMD EPYC).", "DD-RSH-CAM single point, with a search for lower states, in our DFT code, 2 runs (48 atoms): 256 to 566 s each on 8 vCPUs (AMD EPYC).", "DD-RSH-CAM relaxation, with a search for lower states, in our DFT code, 4 runs (48 atoms): 573 to 3,545 s each on 8 vCPUs (AMD EPYC, Intel Xeon).", "DD-RSH-CAM band edges of the host in our DFT code, 2 runs (6 atoms): 38 to 57 s each on 16 vCPUs (AMD EPYC, Intel Xeon).", "DD-RSH-CAM relaxation of the host's own cell in our DFT code (6 atoms): 17 s on 8 vCPUs (AMD EPYC).", "HSE06 single point of a reference in our DFT code, 2 runs (2 to 3 atoms): 5 to 26 s each on 8 vCPUs (AMD EPYC).", "r²SCAN+rVV10 single point, with a search for lower states, in our DFT code, 4 runs (48 atoms): 120 to 257 s each on 8 vCPUs (AMD EPYC, Intel Xeon).", "r²SCAN+rVV10 single point of a reference in our DFT code, 2 runs (2 to 3 atoms): 4 to 6 s each on 8 vCPUs (AMD EPYC, Intel Xeon).", "G₀W₀ of the host in our DFT code (6 atoms): 12 s on 16 vCPUs (AMD EPYC).", "G₀W₀ of a doped supercell in our DFT code, 2 runs (48 atoms): 55 to 56 s each on 16 vCPUs (AMD EPYC)."]}